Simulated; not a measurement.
{"formula": "FeAl6", "space_group": "Cmcm", "property": "Mössbauer parameters", "of": {"nucleus": "57Fe"}, "method": {"name": "r²SCAN", "program": "dft", "known_error": "In our tests its isomer shifts missed 37 measured ones by 0.07 mm/s on average, and its splittings were typically a quarter off, but far more in FeSi, FeP and FeSe and where d orbitals are nearly degenerate."}, "notes": ["The parameters are for atoms at rest. The splitting has the sign of eQVzz, for the excited nucleus's tabulated quadrupole moment Q of +160 mb (Stone, IAEA, INDC(NDS)-0833, 2021).", "The isomer shift is against α-iron, at room temperature, from the density at the nucleus by a straight line that is fitted to measured shifts.", "The remaining notes are on the crystal's structure and ground state.", "r²SCAN puts the magnetic metals Cr, Fe and Co too low in energy beside many of their compounds, so one that has been made can seem unstable, most of all where that element is among its competing phases."], "structure": {"cell": {"a": 7.378, "b": 6.392, "c": 8.706}, "sites": [["Fe", "4c", 0, 0.0388, 0.25], ["Al", "8e", 0.1767, 0, 0], ["Al", "8f", 0, 0.353, 0.0988], ["Al", "8g", 0.1819, 0.7088, 0.25]], "relaxed_in": "r²SCAN", "starting_structure": "a calculated one from the Materials Project"}, "values": {"sites": {"Fe": {"isomer_shift_mm_per_s": 0.17, "quadrupole_splitting_mm_per_s": 0.35, "Vzz_1e21_V_per_m2": 2.12, "asymmetry": 0.1, "Vzz_axis": "along a"}}}, "ground_state": {"method": "r²SCAN", "program": "dft", "energy_above_hull_meV_per_atom": 6, "magnetic_order": "none"}, "notes_on_the_results": {"notes": ["By Löwdin's projections, Fe's d orbitals hold 7.23 electrons, and dxy + dx²−y² − (dxz + dyz)/2 − dz² is +0.05, with z along the axis of Vzz. These counts move charge from anions to cations, so they compare only between sites with like neighbours, and to about 0.03 electron. A positive imbalance makes Vzz more positive, but uneven p orbitals, which aren't counted, often outweigh it."]}, "run_times": {"this_property": ["r²SCAN single point with electric field gradients, 2 runs (14 atoms): 4 s (500 k-points) and 13 s (980 k-points) on 16 vCPUs.", "r²SCAN single point (14 atoms, 500 k-points): 9 s on 16 vCPUs (Intel Xeon).", "Together these used 6.9 vCPU-minutes."]}}